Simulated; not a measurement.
{"series": "Ti adatoms on Ag(111), under strain", "what_changes": "the biaxial strain", "about": "These values are gathered from the members' own records, and the series may have further members that aren't given here. A pair of members is compared in the methods that have both. The methods disagree on it if two put it in opposite orders, each by more than any stated margin, and it's otherwise too close to tell if one is within that margin. Signs are counted likewise. A percentage is null where the mean size is within the margin. Agreement between methods doesn't show that they're right.", "quantities": [{"quantity": "barrier for hopping, in the easiest direction, in eV", "methods_and_checks": [{"for": ["3% of biaxial compression", "1.5% of biaxial compression", "1.5% of biaxial tension", "3% of biaxial tension"], "about": "Plane-wave PAW in the DFT code. Sites and paths were searched on a learned potential that was corrected to each member's first method, and were converged in every semilocal one, while any hybrid's values are single points. A barrier for hopping is the highest saddle on the lowest route that was found from the adatom's lowest site to a copy of it, less that site's energy. On flat faces, mostly of metals, r²SCAN+rVV10's barriers have a median error of 26% against 87 measurements, which misses our mark of 20%. No strained, capped, alloyed or partly covered metal was among them."}, {"for": ["no strain"], "about": "Plane-wave PAW in the DFT code. Sites and paths were searched on a learned potential that was corrected to each member's first method, and were converged in every semilocal one, while any hybrid's values are single points. A barrier for hopping is the highest saddle on the lowest route that was found from the adatom's lowest site to a copy of it, less that site's energy. On flat faces, mostly of metals, r²SCAN+rVV10's barriers have a median error of 26% against 87 measurements, which misses our mark of 20%."}], "members": [{"member": "3% of biaxial compression", "r²SCAN+rVV10": 0.008, "PBEsol": 0.01, "RPBE": 0.002}, {"member": "1.5% of biaxial compression", "r²SCAN+rVV10": 0.021, "PBEsol": 0.021, "RPBE": 0.012}, {"member": "no strain", "r²SCAN+rVV10": 0.026, "PBEsol": 0.027, "RPBE": 0.016}, {"member": "1.5% of biaxial tension", "r²SCAN+rVV10": 0.027, "PBEsol": 0.028, "RPBE": 0.016}, {"member": "3% of biaxial tension", "r²SCAN+rVV10": 0.027, "PBEsol": 0.028, "RPBE": 0.013}], "agreement": {"margin": 0.02, "all methods": {"on_each_member's_sign": {"agree": 0, "disagree": 0, "too_close_to_tell": 5}, "on_each_pair's_order": {"agree": 0, "disagree": 0, "too_close_to_tell": 10}}, "PBEsol against r²SCAN+rVV10": {"on_each_member's_sign": {"agree": 4, "disagree": 0, "too_close_to_tell": 1}, "on_each_pair's_order": {"agree": 0, "disagree": 0, "too_close_to_tell": 10}, "mean_difference": 0.001, "mean_absolute_difference_as_percent_of_the_mean_size": 4.6, "mean_absolute_difference_in_changes_between_members_as_percent_of_their_mean_size": null}, "RPBE against r²SCAN+rVV10": {"on_each_member's_sign": {"agree": 0, "disagree": 0, "too_close_to_tell": 5}, "on_each_pair's_order": {"agree": 0, "disagree": 0, "too_close_to_tell": 10}, "mean_difference": -0.01, "mean_absolute_difference_as_percent_of_the_mean_size": 45.9, "mean_absolute_difference_in_changes_between_members_as_percent_of_their_mean_size": null}}}, {"quantity": "adsorption energy, in eV", "methods_and_checks": ["Plane-wave PAW in the DFT code. Sites and paths were searched on a learned potential that was corrected to each member's first method, and were converged in every semilocal one, while any hybrid's values are single points. An adsorption energy is from the clean slab and the free atom, and is negative where the atom binds. Against 26 measured adsorption energies of metal atoms, nearly all on metals, r²SCAN+rVV10's median error is 26% (0.53 eV; always guessing the measured median gives 15%), and it binds too strongly in 21. That misses our mark of 10%."], "members": [{"member": "3% of biaxial compression", "r²SCAN+rVV10": -2.429, "PBEsol": -2.978, "RPBE": -2.055}, {"member": "1.5% of biaxial compression", "r²SCAN+rVV10": -2.492, "PBEsol": -3.063, "RPBE": -2.096}, {"member": "no strain", "r²SCAN+rVV10": -2.548, "PBEsol": -3.087, "RPBE": -2.15}, {"member": "1.5% of biaxial tension", "r²SCAN+rVV10": -2.56, "PBEsol": -3.065, "RPBE": -2.163}, {"member": "3% of biaxial tension", "r²SCAN+rVV10": -2.546, "PBEsol": -3.039, "RPBE": -2.173}], "agreement": {"margin": 0.02, "all methods": {"on_each_member's_sign": {"agree": 5, "disagree": 0}, "on_each_pair's_order": {"agree": 5, "disagree": 2, "too_close_to_tell": 3}}, "PBEsol against r²SCAN+rVV10": {"on_each_member's_sign": {"agree": 5, "disagree": 0}, "on_each_pair's_order": {"agree": 5, "disagree": 1, "too_close_to_tell": 4}, "mean_difference": -0.531, "mean_absolute_difference_as_percent_of_the_mean_size": 21.1, "mean_absolute_difference_in_changes_between_members_as_percent_of_their_mean_size": 62.9}, "RPBE against r²SCAN+rVV10": {"on_each_member's_sign": {"agree": 5, "disagree": 0}, "on_each_pair's_order": {"agree": 7, "disagree": 0, "too_close_to_tell": 3}, "mean_difference": 0.388, "mean_absolute_difference_as_percent_of_the_mean_size": 15.4, "mean_absolute_difference_in_changes_between_members_as_percent_of_their_mean_size": 23.0}}}]}